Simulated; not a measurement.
{"formula": "Tl2CaPaSe4", "space_group": "P2/m", "property": "magnetic ground state among collinear orders", "method": {"name": "r²SCAN+rVV10", "program": "dft", "known_error": "On compounds of Ce, Yb and the actinides in our tests, it told rightly whether a magnet has a net moment or is an antiferromagnet in 29 of 41, and gave moments to 30 of 43 that have no magnetic order. Its competing phases and elements may have used any of our builds. Put on one zero, their energies agreed within 0.13 meV per atom in nine of ten, but about one magnetic run in fifty ended in another state."}, "notes": ["The moments are spins alone, and a site's is that within a sphere whose radius is about 0.4 of its atom's shortest bond.", "A partly filled 5f shell has several states in r²SCAN, and a calculation can end in one that is up to 0.1 eV per atom above the lowest, with another gap and another ranking of the magnetic orders.", "The moments on protactinium are the spins alone, without the orbital moment, which opposes the spin and is usually as large or larger. The real moments on protactinium, and their order, may be quite different, or they may vanish."], "caution": "Some of these results are doubtful; see the notes after them.", "structure": {"cell": {"a": 7.27, "b": 4.254, "c": 8.044, "beta": 107.65}, "sites": [["Tl", "1a", 0, 0, 0], ["Tl", "1e", 0.5, 0.5, 0], ["Ca", "1f", 0, 0.5, 0.5], ["Pa", "1g", 0.5, 0, 0.5], ["Se", "2m", 0.2478, 0, 0.7075], ["Se", "2n", 0.2718, 0.5, 0.291]], "relaxed_in": "r²SCAN+rVV10", "starting_structure": "a calculated one from the Alexandria database"}, "values": {"magnetic_order": "antiferromagnetic", "kind_of_order_is_decided_in_this_method": true, "net_moment_μB_per_formula_unit": 0.0, "site_moments_μB": {"Pa": [0.98, -0.98]}, "list_of_orders": [{"order": "the ground state's order (spins opposed in all of the Pa–Pa pairs at 4.25 Å, none at 7.27 Å and all at 8.04 Å)", "energy_meV_per_magnetic_atom": -1.9}, {"order": "spins opposed in all of the Pa–Pa pairs at 4.25 Å, none at 7.27 Å and none at 8.04 Å", "energy_meV_per_magnetic_atom": -1.4}, {"order": "spins opposed in all of the Pa–Pa pairs at 4.25 Å, all at 7.27 Å and none at 8.04 Å", "energy_meV_per_magnetic_atom": -0.8}, {"order": "spins opposed in none of the Pa–Pa pairs at 4.25 Å, none at 7.27 Å and all at 8.04 Å", "energy_meV_per_magnetic_atom": -0.6}, {"order": "parallel spins", "energy_meV_per_magnetic_atom": 0}]}, "ground_state": {"method": "r²SCAN+rVV10", "program": "dft", "energy_above_hull_meV_per_atom": null}, "notes_on_the_results": {"notes": ["By their coarse meshes of k-points, the list's energies can be several meV off.", "Spins are opposed in all of the Pa–Pa pairs at 4.25 Å. The spins form alternating (011) layers, 3.7 Å apart.", "This is the lowest state found from nine collinear starts. The list's distances and energies, per Pa, are from rougher runs with fewer k-points, on the structure relaxed from parallel spins. With the full k-points, and relaxed only where that promised a gain, this state lies 1.8 meV per Pa below parallel spins. Relaxing this order promised next to no gain, so its structure is the one to which the parallel start relaxed. The list leaves out further states, from −0.3 up.", "r²SCAN puts the filled 5f levels of protactinium too high and the empty ones too low, so the real gap may be much wider than r²SCAN's. The ground state leaves out spin–orbit coupling, which may narrow or close its gap.", "The f electrons can settle in several states here, and a plain start needn't reach the lowest. So after a first relaxation and search of the magnetic orders, the DFT code searched for it, on coarse settings and with no symmetry imposed. The r²SCAN+rVV10 structure and order were then found again, starting from that search's orbitals. A lower state may still exist, as in a larger cell. The starts and orders that this record tells of are the second search's. Each search of the orbitals was also tried with a negligible U, of 10⁻⁶ eV, which can change where it ends. The crystal isn't compared with competing phases, since their orbitals weren't searched in that way. The ground state wasn't run with spin–orbit coupling, since such a run can't be started from chosen orbitals here."]}}